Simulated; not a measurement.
{"material": "amorphous Si₇₄Al₂₆ oxide", "nominal_atomic_percent": {"Al": 9.06, "O": 65.16, "Si": 25.78}, "how_its_cells_were_made": "The learned potential PET-MAD-S 1.6 cooled 6 melts of about 100 atoms (starting temperature 4300 to 4500 K) at 94 to 99 K/ps, with its pressure corrected to DFT's, to 45% of their starting temperature, and then to 300 K in a few ps. VASP, in r²SCAN+rVV10 without spin, then relaxed each glass's atoms and volume at 0 K. Springs kept the hot anions from pairing. So fast a quench leaves more disorder than a real glass has, and the composition may really crystallise or unmix.", "cell": "Number 4 of 6. One cell's values scatter about the glass's.", "atoms_in_the_cell": {"Al": 8, "O": 64, "Si": 26}, "structure": {"method": "A learned potential's quench, last relaxed in r²SCAN+rVV10 by our DFT code.", "cubic_cell_side_angstrom": 11.132, "positions_angstrom": {"Al": [[1.67, 5.22, 7.64], [5.24, 9.44, 9.53], [11.0, 10.04, 8.42], [8.7, 6.3, 2.48], [8.55, 7.99, 5.12], [10.73, 7.74, 3.53], [1.09, 1.31, 8.72], [3.83, 10.01, 5.62]], "O": [[2.4, 2.38, 1.63], [10.44, 1.19, 0.61], [10.11, 9.13, 4.51], [9.41, 6.7, 4.15], [11.13, 4.96, 7.61], [2.25, 3.6, 3.99], [9.82, 7.74, 1.97], [0.9, 7.19, 0.61], [2.71, 6.79, 8.08], [2.77, 1.04, 8.64], [3.76, 9.22, 8.63], [4.78, 9.55, 4.31], [8.77, 2.0, 2.72], [8.53, 0.07, 4.51], [5.0, 6.97, 4.04], [7.23, 8.48, 4.18], [11.0, 0.58, 5.08], [2.23, 5.68, 5.99], [4.74, 2.67, 9.13], [6.25, 4.36, 0.29], [5.17, 2.59, 1.9], [7.9, 2.54, 5.18], [3.84, 1.01, 10.98], [1.68, 5.02, 1.9], [10.72, 9.52, 0.35], [0.41, 11.13, 9.76], [3.29, 7.33, 1.5], [2.62, 4.24, 8.7], [10.51, 0.06, 2.74], [0.55, 0.23, 7.39], [1.07, 8.83, 8.16], [4.11, 1.84, 4.34], [5.45, 6.87, 0.05], [5.09, 5.23, 9.22], [6.81, 1.69, 7.4], [1.21, 7.3, 3.2], [3.73, 4.02, 11.13], [6.61, 4.16, 6.88], [4.54, 9.27, 11.09], [4.75, 0.05, 6.52], [8.31, 8.0, 6.81], [9.75, 4.55, 9.79], [1.94, 1.98, 5.98], [0.09, 2.84, 2.58], [6.78, 8.78, 9.04], [9.79, 7.21, 10.45], [7.08, 5.94, 2.79], [7.18, 10.32, 7.1], [7.61, 5.97, 9.92], [3.99, 3.59, 6.2], [3.97, 0.34, 2.3], [9.08, 5.39, 1.05], [1.67, 11.07, 0.95], [5.7, 4.5, 4.51], [4.61, 5.07, 2.25], [9.0, 3.29, 7.52], [2.2, 10.53, 5.42], [4.85, 6.06, 6.52], [3.23, 8.32, 6.34], [0.08, 2.64, 8.82], [5.67, 8.48, 2.08], [5.38, 0.14, 9.0], [6.4, 1.01, 3.5], [9.34, 9.69, 8.49]], "Si": [[2.95, 0.91, 1.18], [7.64, 2.91, 6.76], [7.86, 1.46, 3.98], [4.93, 1.44, 3.02], [6.05, 0.28, 7.39], [1.85, 6.67, 1.84], [5.63, 5.64, 3.37], [6.13, 5.64, 10.41], [7.93, 9.11, 7.93], [9.06, 5.73, 10.61], [1.6, 3.5, 2.5], [3.07, 2.78, 5.12], [1.22, 0.53, 5.92], [10.04, 10.76, 4.23], [3.98, 4.07, 9.5], [5.7, 8.43, 3.69], [0.21, 11.0, 0.24], [4.13, 1.22, 9.42], [3.38, 6.66, 6.46], [10.26, 3.86, 8.41], [4.68, 8.0, 0.91], [4.92, 3.96, 1.11], [5.3, 4.55, 6.06], [2.58, 8.44, 7.99], [10.24, 1.61, 2.17], [10.6, 7.92, 0.51]]}}, "density": {"method": "The volume that VASP's r²SCAN+rVV10 gave after the learned potential's quench.", "known_error": "It was 4% from the measured density (root mean square) in 45 oxide glasses and dense films.", "g_per_cm3": 2.37}, "thermal_conductivity": {"method": "Calculated by the harmonic theory of Allen and Feldman, in r²SCAN+rVV10 without spin, by our plane-wave PAW DFT code. That relaxed the cell's atoms again at its volume, to 0.003 eV/Å, and found its force constants by perturbation theory, at 500 eV and Γ. They were interpolated to 4×4×4 wavevectors, with the long-ranged forces of the Born charges. A mode's diffusivity sums its couplings to the others by the heat flux, and we gave that sum's delta function a Gaussian's standard deviation of 1.5 meV, which is four spacings of the lower half of the modes. The modes have Bose–Einstein statistics, and the structure is frozen at every temperature. Anharmonicity, the long free paths of sound waves, any electrons' heat and a film's interfaces are left out.", "known_error": "It usually reads low, and it failed its check on films. For about 55 bulk oxide glasses at room temperature, it gave a median 0.8 of the measured value, and 0.65 to 1.1 for eight in ten. About a quarter of those were measured as diffusivities, which we multiplied by our own heat capacities. For 19 oxide and nitride films the median was 0.8 too, but that range was 0.5 to 1.6, and it predicted the changes between one laboratory's films no better than assuming none. In–Zn and In–Ga–Zn oxides read 0.45 to 0.75, and no oxide of Hf or Zr could be checked. Other temperatures are nearly unchecked, and the cold values can be much lower still, as Si₃N₄'s was at 100 K.", "at_300_k_w_per_m_k": 0.969, "along_x_y_and_z_at_300_k_w_per_m_k": [1.18, 0.868, 0.86], "by_temperature_w_per_m_k": {"100 K": 0.478, "150 K": 0.667, "200 K": 0.799, "250 K": 0.896, "300 K": 0.969, "400 K": 1.07, "500 K": 1.13, "600 K": 1.18}}, "dielectric_response": {"method": "Perturbation theory in r²SCAN+rVV10 by our DFT code, on a shifted 2×2×2 mesh, with the ions' part from the harmonic modes at Γ. One soft mode can dominate that part in a cell.", "known_error": "These weren't themselves checked against measurements. In 356 oxide cells both constants were a median 2% above those of a method in VASP, whose static constant erred by about 25% against measured oxides. That one was 1.6 to 1.8 times too high for five of nine films with much La or Zr, and only 0.4 to 0.6 of the four highest measured constants, those of Nb₂O₅, SrTa₂O₆, LaLuO₃ and a bismuth borate.", "electronic_dielectric_constant": 2.26, "static_dielectric_constant": 4.37, "mean_born_charges_e": {"Al": 2.65, "O": -1.63, "Si": 3.2}}, "run_times": ["r²SCAN+rVV10 relaxation, perturbation theory with a field and Allen–Feldman sums in our DFT code (98 atoms): 398 s on 16 vCPUs (AMD EPYC)."]}